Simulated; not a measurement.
{"step": "Ta(NH3)Cp(CO)2* → TaCp(CO)2* + NH3*", "abbreviations": {"Cp": "cyclopentadienyl, C5H5"}, "face": "ε-TaN(10-11)", "about": "Part of a network of reactions for the thermal atomic layer deposition of TaN on itself. The slab was cut from the crystal at rev-vdW-DF2's lattice (a = 5.210, c = 2.913 Å), and is 9.2 Å thick, with its lowest 58% of atoms held and N outermost. In rev-vdW-DF2 it had the lowest surface energy of 12 endings with the film's own formula, of 4 low-index faces that aren't polar, each in its smallest cell. In rev-vdW-DF2's tests of this slab with Cl, CO and an adatom, a finer k-mesh than the energies' moved an energy of adsorption by up to 0.02 eV (0.7%), a wider cell (where the site was the same) by 0.006 eV (0.3%), and more held layers by 0.03 eV (1.1%), where the percentages are of those energies' mean size. Vibrations are taken on a rigid slab, so by the reduced mass the stretch of a bond to one of its N, other than H's, can be a quarter or more too low. The film is taken to be this form of the crystal, though it may grow in another, or be amorphous.", "method": "Plane-wave PAW DFT in our DFT code. rev-vdW-DF2 made the structures and vibrations, from starts that learned potentials proposed, and r²SCAN+rVV10, optB88-vdW and RPBE are single points on those structures. optB88-vdW is close kin to rev-vdW-DF2, so their agreement shows little, and RPBE has no dispersion, so it binds large fragments too weakly. A star marks what is adsorbed. Each fragment is alone in its cell on a clean face, where a film that grows is crowded and rough. Energies are electronic, with no zero-point energy unless they say so. The slab is Ta84N84, with its lowest 98 atoms held, in a cell of 1.96 nm² by 27.5 Å, with a dipole correction. Its k-mesh is 2×2 shifted for structures and 2×2 shifted for energies, which are extrapolated from a Gaussian smearing of 0.2 eV. Each energy had a search for lower electronic states. rev-vdW-DF2's also tested for a magnet, and the other methods have spin only where it found one. Wavenumbers are with the slab held still, so by the reduced mass the stretch of a bond to one of its atoms is too low, by up to about half where that atom is much the lighter. Reactants and products are each at their lowest found, and apart, from runs that aren't among those timed here. Atoms count as bonded within 1.22 times the sum of their covalent radii plus 0.1 Å, and hollows of different stacking aren't told apart.", "search": "The learned potential PET-MAD began 18 scans and 40 guesses with the bonds half made, and refined the lowest, which it also tried at 24 other places. Another learned potential climbed from 32 copies of the lowest tops. A second search began from a low pose of Ta(NH3)Cp(CO)2* that DFT had relaxed, and DFT also tried pulling that apart. DFT tried 5 of the lowest paths, and a lower one may exist. Moves between sites and conformers are taken to be faster than the step. One calculator jumped between all these structures, which is the likely cause of any warning on its trajectory's energy.", "known_errors": ["Against 15 barriers of small molecules on Ru, Rh, Ir and NiAl, derived from measurements (three are those of functionals that match molecular beams, one of them RPBE), the mean absolute error was 0.41 eV (46% of the mean size) in rev-vdW-DF2, 0.50 (55%) in r²SCAN+rVV10, 0.35 (39%) in optB88-vdW and 0.16 (18%) in RPBE. On average rev-vdW-DF2 put the 7 from the gas 0.56 eV (77%) too low, the 5 splittings on the surface 0.29 eV (31%) too low and the 3 recombinations 0.28 eV (22%) too high. In rev-vdW-DF2, 29 differences between them of over 0.2 eV (0.87 on average) were 58% off, and 86% had the right sign. So rev-vdW-DF2 missed our pass mark (0.2 eV and 25%, with differences under 50% off and 85% right in sign). RPBE met it. Trends between faces are barely tested. No measured case had a halogen, a precursor or a large ligand, or was on Mo or a silicide.", "In all 26 whole reactions that were checked against tabulated enthalpies (of metal halides, carbonyls and RuO₄), all four methods put the way from the gaseous precursor to the film too far uphill, by a mean 1.6 to 1.9 eV a molecule (47% to 57% of the mean size). Their spread doesn't show this error, and how it's shared among the steps is unknown.", "A random 162 steps were searched again on PET-MAD alone, about three times as hard and from another seed. In rev-vdW-DF2 its top was over 0.1 eV lower (about 14% of a typical barrier) in 24, and that much higher in 11. Only 10 of the lower ones were converged saddles that lead to the products, and those were at most 0.5 eV lower.", "As a test of the program alone, VASP made r²SCAN+rVV10 single points on the same structures for 1099 steps of smaller fragments without spin. Its barriers differed from our DFT code's by a mean 0.004 eV (0.6% of their mean size), and by at most 0.03."], "outcome": "The top is a saddle that was converged on DFT's forces, with a negative curvature along its mode. DFT relaxations from its two sides gave the structures before and after it. Those could stop at 0.05 eV/Å, so either may be a shelf and no true minimum.", "top_above_the_reactants_eV": {"r²SCAN+rVV10": 0.57, "optB88-vdW": 0.52, "RPBE": 0.47}, "reaction_energy_eV": {"rev-vdW-DF2": -0.92, "r²SCAN+rVV10": -0.88, "optB88-vdW": -0.89, "RPBE": -1.04, "range": "0.16 eV, 17% of their mean size (0.04 eV without RPBE)", "signs": "agree"}, "rates": {"about": "By transition-state theory, at kT/h over the highest in free energy of the top and the two sides, with no tunnelling, diffusion or count of equivalent paths. Where two fragments meet, a constant is per site, and is to be multiplied by both coverages. The adsorbate's atoms vibrate harmonically on a rigid slab, with imaginary modes and those under 50 cm⁻¹ raised to that, which understates the entropy of what is loosely bound.", "°C": [200, 300, 400], "forward": {"rev-vdW-DF2_zero_point_change_to_the_top_eV": -0.06, "rev-vdW-DF2_prefactor_over_the_top_at_300_°C_per_s": "1.6e+13", "log10_rate_constant_per_s": {"rev-vdW-DF2": [8.4, 9.3, 9.9], "r²SCAN+rVV10": [7.7, 8.7, 9.5], "optB88-vdW": [8.2, 9.2, 9.8], "RPBE": [8.8, 9.6, 10.2], "range": [1.1, 0.9, 0.7], "range_without_RPBE": [0.7, 0.6, 0.4]}}, "backward": {"rev-vdW-DF2_zero_point_change_to_the_top_eV": -0.07, "rev-vdW-DF2_prefactor_over_the_top_at_300_°C_per_s": "7.1e+12", "log10_rate_constant_per_s": {"rev-vdW-DF2": [-1.7, 0.9, 2.7], "r²SCAN+rVV10": [-1.9, 0.7, 2.6], "optB88-vdW": [-1.5, 1.1, 2.9], "RPBE": [-2.5, 0.2, 2.2], "range": [1.0, 0.9, 0.7], "range_without_RPBE": [0.4, 0.4, 0.3]}}}, "in_rev-vdW-DF2": {"apart": {"Ta(NH3)Cp(CO)2*": "Ta to 2 N and 3 Ta; C to 2 Ta (×2); O to 1 Ta; O to 2 Ta", "TaCp(CO)2*": "Ta to 2 N and 4 Ta; C to 2 Ta (×2); O to 1 Ta (×2)", "NH3*": "N to 1 Ta"}, "along_the_path": {"before": {"eV_against_the_top_on_the_structures_mesh": -0.49, "parting_Ta1–N16_Å": 2.32, "bonded": "Ta to 2 N and 3 Ta; C to 2 Ta (×2); O to 2 Ta; O to 1 Ta"}, "top": {"eV_against_the_top_on_the_structures_mesh": 0.0, "parting_Ta1–N16_Å": 3.09, "bonded": "Ta to 2 N and 3 Ta; C to 2 Ta (×2); O to 2 Ta; O to 1 Ta"}, "after": {"eV_against_the_top_on_the_structures_mesh": -1.76, "parting_Ta1–N16_Å": 5.9, "bonded": "Ta to 2 N and 3 Ta; C to 2 Ta (×2); O to 2 Ta; O to 1 Ta; N to 1 Ta"}}, "at_the_top": {"bonds_to_the_slab_Å": {"Ta1–N(s)": [2.0, 2.31], "Ta1–Ta(s)": [3.0, 3.01, 3.07], "C12–Ta(s)": [2.21, 2.35], "O13–Ta(s)": [2.14, 2.23], "C14–Ta(s)": [2.07, 2.21], "O15–Ta(s)": [2.15]}, "own_bonds_Å": {"Ta1–C2": 2.49, "Ta1–C4": 2.48, "C2–C4": 1.42, "Ta1–C6": 2.49, "C4–C6": 1.42, "Ta1–C8": 2.48, "C6–C8": 1.42, "Ta1–C10": 2.47, "C2–C10": 1.42, "C8–C10": 1.43, "Ta1–C12": 2.0, "C12–O13": 1.36, "C14–O15": 1.28}, "bader_charge_e": -1.23, "bader_charges_e": {"Ta1": 1.98, "C2": -0.1, "C4": -0.14, "C6": -0.12, "C8": -0.16, "C10": -0.18, "C12": -0.44, "O13": -1.13, "C14": -0.1, "O15": -1.13, "N16": -1.11}, "work_function_eV": {"clean": 4.27, "with_it": 3.81}, "d_band_centre_of_the_bonded_atoms_when_clean_eV": 0.94, "largest_move_of_a_slab_atom_Å": 0.15, "wavenumbers_cm-1": "160i 62 75 89 91 106 116 119 135 185 188 249 260 267 281 301 343 362 373 424 436 472 495 551 574 593 609 792 799 818 831 833 883 905 1003 1023 1057 1065 1073 1124 1128 1252 1328 1359 1362 1426 1431 1555 1587 3117 3126 3141 3152 3160 3221 3365 3452", "structure_Å": "Ta1 0.00 0.00 1.24; C2 1.06 -0.42 3.46; H3 2.13 -0.27 3.54; C4 0.41 -1.62 3.08; H5 0.90 -2.55 2.82; C6 -0.99 -1.38 3.06; H7 -1.77 -2.09 2.80; C8 -1.21 -0.02 3.40; H9 -2.19 0.45 3.47; C10 0.07 0.58 3.64; H11 0.27 1.60 3.97; C12 1.90 0.41 0.79; O13 2.95 1.27 0.67; C14 -2.68 -0.71 0.65; O15 -3.70 -0.52 1.41; N16 -1.52 2.63 1.85; H17 -1.01 2.50 2.73; H18 -1.32 3.59 1.54; H19 -2.52 2.54 2.02; Ta(s) -1.65 -0.75 -1.14; Ta(s) 1.74 -1.25 -0.87; N(s) -0.54 1.08 -0.72; Ta(s) 1.38 2.12 -0.50; N(s) -0.04 -1.64 0.10; Ta(s) 4.14 1.11 -1.22; Ta(s) -4.30 0.28 -0.50"}}, "notes": ["Whatever has over nine atoms other than H is in a wider cell than the rest. Each energy is taken against its own cell's clean slab.", "Past the top further bonds part, to give TaCp(CO)* + NH3* + CO*, so the path doesn't end at the equation's products, and any backward rate follows only from detailed balance."], "doubts": ["Some of these results are doubtful; see the notes after them."], "notes_on_the_results": {"doubts": ["Ta(NH3)Cp(CO)2* has a pose 0.13 eV lower in rev-vdW-DF2 that counts as broken, though its Ta–C distance is only 2.98 Å, so its energy depends on where a bond is taken to end.", "TaCp(CO)2* has a pose 0.38 eV lower in rev-vdW-DF2 that counts as broken, though its Ta–C distance is only 2.97 Å, so its energy depends on where a bond is taken to end."]}, "run_times": ["a search for a fragment's poses with the learned potential PET-MAD (187 atoms): 1,935 s on 16 vCPUs (AMD EPYC).", "a search for a step's saddles with the learned potential PET-MAD, 2 runs (187 atoms): 3,550 to 3,896 s each on 16 vCPUs (AMD EPYC, Intel Xeon).", "rev-vdW-DF2 search for a saddle and its ends in our DFT code, with the learned potential PET-MAD choosing the steps, 5 runs (187 atoms): 3,788 to 42,713 s each on 16 vCPUs (AMD EPYC, Intel Xeon).", "rev-vdW-DF2 relaxation of a slab in our DFT code (168 atoms): 202 s on 16 vCPUs (Intel Xeon).", "a run of our DFT code that needed more memory, 2 runs (168 to 187 atoms): 312 to 1,340 s each on 16 vCPUs (AMD EPYC, Intel Xeon).", "rev-vdW-DF2 single point on a slab in our DFT code, with a search for lower electronic states, 2 runs (168 to 187 atoms): 890 to 1,010 s each on 32 vCPUs (AMD EPYC, Intel Xeon).", "r²SCAN+rVV10 single point on a slab in our DFT code, with a search for lower electronic states, 2 runs (168 to 187 atoms): 947 to 1,000 s each on 16 vCPUs (Intel Xeon).", "optB88-vdW single point on a slab in our DFT code, with a search for lower electronic states, 2 runs (168 to 187 atoms): 394 to 496 s each on 16 vCPUs (Intel Xeon).", "RPBE single point on a slab in our DFT code, with a search for lower electronic states, 2 runs (168 to 187 atoms): 329 to 431 s each on 16 vCPUs (Intel Xeon).", "rev-vdW-DF2 single point on a slab in our DFT code, with a search for lower electronic states (168 atoms): 192 s on 16 vCPUs (AMD EPYC).", "searches for saddles and their ends with a learned potential, and not DFT (187 atoms): 64 s on one shared H100.", "rev-vdW-DF2 force constants of an adsorbate by finite differences in our DFT code, 4 runs (187 atoms): 4,949 to 12,126 s each on 16 vCPUs (Intel Xeon)."]}